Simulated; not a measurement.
{"step": "SiBr* + H* → HBr* + Si*", "face": "Mo(111)", "about": "Part of a network of reactions for the thermal atomic layer deposition of Mo on itself. The slab was cut from the crystal at rev-vdW-DF2's lattice (a = 3.149 Å), and is 9.7 Å thick, with its lowest 50% of atoms held. In rev-vdW-DF2 its surface energy is 8% above that of the lowest face that was tried, (110). In rev-vdW-DF2's tests of this slab with Cl, CO and an adatom, a finer k-mesh than the energies' moved an energy of adsorption by up to 0.03 eV (1.5%), a wider cell (where the site was the same) by 0.010 eV (0.6%), and more held layers by 0.06 eV (3.7%), where the percentages are of those energies' mean size.", "method": "Plane-wave PAW DFT in our DFT code. rev-vdW-DF2 made the structures and vibrations, from starts that learned potentials proposed, and r²SCAN+rVV10, optB88-vdW and RPBE are single points on those structures. optB88-vdW is close kin to rev-vdW-DF2, so their agreement shows little, and RPBE has no dispersion, so it binds large fragments too weakly. A star marks what is adsorbed. Each fragment is alone in its cell on a clean face, where a film that grows is crowded and rough. Energies are electronic, with no zero-point energy unless they say so. The slab is Mo84, with its lowest 42 atoms held, in a cell of 1.20 nm² by 25 Å, with a dipole correction. Its k-mesh is 2×2 shifted for structures and 3×3 shifted for energies, which are extrapolated from a Gaussian smearing of 0.2 eV. Each energy had a search for lower electronic states. rev-vdW-DF2's also tested for a magnet, and the other methods have spin only where it found one. Reactants and products are each at their lowest found, and apart, from runs that aren't among those timed here.", "search": "The learned potential PET-MAD began 36 scans and 80 guesses with the bonds half made, and refined the lowest.", "known_errors": ["Against 9 binding energies of H, O and small molecules on Ru, Rh and Ir, derived from measurements, the mean absolute error was 0.33 eV (29% of the mean size) in rev-vdW-DF2, 0.49 (43%) in r²SCAN+rVV10, 0.33 (29%) in optB88-vdW and 0.29 (25%) in RPBE. In rev-vdW-DF2, all of them were too strong. RPBE's error is mostly that of NH₃ and two alkanes, which it binds too weakly or not at all. In rev-vdW-DF2, 7 differences between them of over 0.2 eV (0.61 on average) were 25% off, and 100% had the right sign. So rev-vdW-DF2 missed our pass mark (0.2 eV and 25%, with differences under 50% off and 85% right in sign). Trends between faces are barely tested. No measured case had a halogen, a precursor or a large ligand, or was on Mo or a compound.", "A random 162 steps were searched again on PET-MAD alone, about three times as hard and from another seed. In rev-vdW-DF2 its top was over 0.1 eV lower (about 14% of a typical barrier) in 24, and that much higher in 11. Only 10 of the lower ones were converged saddles that lead to the products, and those were at most 0.5 eV lower.", "As a test of the program alone, VASP made r²SCAN+rVV10 single points on the same structures for 1099 steps of smaller fragments without spin. Its barriers differed from our DFT code's by a mean 0.004 eV (0.6% of their mean size), and by at most 0.03."], "outcome": "Its barrier is unknown, which doesn't show that the step is slow. The search with the potential found no path from these reactants to these products.", "notes": ["SiBr* has no energy, as it relaxed to Br* + Si*."], "run_times": ["a search for a fragment's poses with the learned potential PET-MAD (86 atoms): 148 s on 16 vCPUs (Intel Xeon).", "a search for a step's saddles with the learned potential PET-MAD (87 atoms): 783 s on 16 vCPUs (AMD EPYC)."]}